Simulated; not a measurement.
{"formula": "BaMg2NiGa", "space_group": "P4/mmm", "property": "orbital make-up of the electronic states", "method": {"name": "r²SCAN, with Löwdin's projections of the states", "program": "our DFT code", "known_error": "In our tests on 61 crystals, our DFT code and VASP agreed within 0.05 eV on a centre and 1 point on a share nine times in ten, but another choice of orbitals often changes a share by 10 to 60% of itself, and typically moves a centre by 0.1 eV, or by 0.3 for an early metal's d and 0.7 for a metal's p."}, "notes": ["Our DFT code projects the states on free atoms' orbitals, made orthogonal by Löwdin's method, and our own script averages over energy, so counts and shares are approximate.", "A shell's centre is the mean energy of the middle 80% of its filled states, over all its element's atoms, and its marks are the means around their 10% and 90% points. Its count includes its share of the bonds, so a formally empty shell has one too.", "Energies are from the Fermi level, and states are counted down to −12 eV, or −17 for Ba 5p, Ga 4s and Ga 4p. A shell may have gaps between its marks, so its centre is a mean and needn't be a level. Weight in a distant band can pull a mark far out, and the centre too.", "Densities of states are of both spins, and are converged to about 5%, except beside narrow peaks and in dips. Those at the Fermi level are averaged over about 0.1 eV, so beside a steep edge they take in its tail.", "The rest of the states lies in shells that aren't named, such as most elements' outer s, or in no orbital, as between the atoms. Most metals' empty p shells aren't projected on, so their neighbours' counts and shares take in part of that weight.", "The empty d shell of Ba is projected on for the shares, and not for the counts.", "The d shell of Ba is wide enough to take in part of the neighbours' states, so its weight at the Fermi level can be too high.", "These states are calculated without spin–orbit coupling, which would split Ba 5p.", "The remaining notes are on the crystal's structure and ground state.", "r²SCAN can give a metal moments that are too large, or that the real one lacks, and can choose the wrong order."], "structure": {"cell": {"a": 4.997, "c": 4.715}, "sites": [["Ba", "1a", 0, 0, 0], ["Mg", "2e", 0, 0.5, 0.5], ["Ni", "1d", 0.5, 0.5, 0.5], ["Ga", "1c", 0.5, 0.5, 0]], "relaxed_in": "r²SCAN", "starting_structure": "a calculated one from the Alexandria database"}, "values": {"filled_shells": {"Ba 5p": {"electrons_per_atom": 6.0, "centre_eV": -13.99, "lower_mark_eV": -14.1, "upper_mark_eV": -13.8}, "Ni 3d": {"electrons_per_atom": 9.0, "centre_eV": -2.12, "lower_mark_eV": -2.7, "upper_mark_eV": -1.5}, "Ga 4s": {"electrons_per_atom": 1.6, "centre_eV": -6.14, "lower_mark_eV": -7.3, "upper_mark_eV": -3.3}, "Ga 4p": {"electrons_per_atom": 3.1, "centre_eV": -2.15, "lower_mark_eV": -4.5, "upper_mark_eV": -0.6}}, "states_at_the_fermi_level_per_eV_per_atom": 0.28, "mean_states_per_eV_per_atom_in_ranges_from_the_fermi_level": {"−1.5 to 0 eV": 0.44, "−0.3 to 0 eV": 0.31, "0 to 0.3 eV": 0.42, "0 to 1.5 eV": 0.45}, "shares_at_the_fermi_level_percent": {"Ba 5d": 37, "Ni 3d": 22, "Ga 4p": 21, "Ga 4s": 1, "the rest": 19}, "states_at_the_fermi_level_per_eV_per_atom_of_its_element": {"Ba 5d": 0.53, "Ni 3d": 0.31, "Ga 4s": 0.012, "Ga 4p": 0.3}}, "ground_state": {"method": "r²SCAN", "program": "our DFT code", "energy_above_hull_meV_per_atom": 83, "magnetic_order": "ferromagnetic"}, "notes_on_the_results": {"notes": ["Within 1.5 eV of the Fermi level the density of states, per eV and atom and averaged over about 0.1 eV, is highest (0.57) at +1.45 eV. Within 1.5 eV of the Fermi level it is lowest (0.25) at −0.05 eV."]}, "run_times": {"this_property": ["Our DFT code, r²SCAN single point with density of states, 4 runs (5 atoms, 392 k-points, 2,366-point k-mesh for the density of states, spin-polarised): 20 to 31 s each on 16 vCPUs, summing to 99 s.", "Of these, the runs added for the analysis of the shells (methods run: r²SCAN) used 14 vCPU-minutes.", "Of these, the runs added for the analysis of the Fermi level (methods run: r²SCAN) used 13 vCPU-minutes.", "A calculation may also rest on runs that weren't added for it."]}}